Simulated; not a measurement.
{"formula": "Zr2Ni3", "space_group": "Cmce", "property": "optical response and colour of a metal", "method": {"name": "r²SCAN", "program": "dft", "known_error": "In our tests on 21 metals, its reflectance near 633 nm missed the measured one by 4 percentage points in the median, but by 19 to 28 in copper, TiN and AuAl₂, and in an earlier test by 38 in VN."}, "notes": ["The spectrum is that of independent particles, without local fields or spin–orbit coupling. The free electrons' damping isn't calculated, but taken as 0.1 eV. The transitions between bands are smeared by 0.1 eV, and their lifetimes, which would smooth peaks and dips, are left out.", "A reflectance is a flat surface's at normal incidence, and the colour is that of its mirror reflection in daylight. They and ε are means over polarisations. The film is free-standing and has that mean ε, and the sunlight is AM1.5G. The sphere is far smaller than the wavelength, and a value for a range is a mean over photon energy.", "The lowest plasmon is taken as the first energy at which ε₁ rises through zero with an ε₂ under 2, or under 5 if that zero is sharp. The strongest peak of energy loss can lie far higher. Over 8 eV ε₁ often grazes zero, so the plasmon can be many eV wide, and another zero could have counted. Its energy hasn't been tested against measurement."], "caution": "The crystal's structure or ground state is in some doubt; see the notes after the results.", "values": {"unscreened_plasma_energy_of_free_electrons_eV": 3.22, "least_unscreened_plasma_energy_over_polarisations_eV": 2.72, "polarisation_of_plasmon_and_onset": "along c", "lowest_plasmon_eV": 15.34, "interband_onset_eV": null, "reflectance_percent": {"450 nm": 58, "550 nm": 63, "633 nm": 65, "650 nm": 65}, "permittivity_at_633_nm": {"ε1": -7.4, "ε2": 31}, "interband_ε2": {"0.5 eV": 78, "0.75 eV": 54, "1 eV": 49, "1.25 eV": 42, "1.5 eV": 37, "2 eV": 29, "3 eV": 13, "5 eV": 8.1}, "plasmonic_quality_−ε1/ε2_at_633_nm": 0.24, "colour_CIELAB": {"L*": 83, "a*": 0, "b*": 5, "C*": 5}, "sunlight_absorbed_by_an_opaque_piece_percent": 36, "daylight_through_a_10_nm_film_percent": 18, "width_of_hyperbolic_range_eV": 0.0, "absorption_of_a_small_sphere_in_water_um2_per_um3": {"400 to 700 nm": 14, "700 to 1350 nm": 3.6}, "mean_interband_ε2_from_800_to_2500_nm": 49}, "structure": {"cell": {"a": 4.95, "b": 8.541, "c": 7.181}, "sites": [["Zr", "8f", 0, 0.1602, 0.4015], ["Ni", "4a", 0, 0, 0], ["Ni", "8e", 0.25, 0.3998, 0.25]], "relaxed_in": "r²SCAN", "starting_structure": "a calculated one from the Alexandria database"}, "ground_state": {"method": "r²SCAN", "program": "dft", "energy_above_hull_meV_per_atom": 78, "magnetic_order": "none"}, "notes_on_the_results": {"notes": ["The free electrons' plasma energy is 3.22 eV (3.0 along a, 2.7 along b and 3.8 along c). The plasmon is given for light polarised along c, where the crystal conducts best. That polarisation's ε₁ first rises through zero at 0.74 eV, but with an ε₂ of 57 that is too damped to count as a plasmon. The lowest zero that is sharp, or has little loss, is the plasmon at 15.34 eV.", "For light polarised along c, the ε₂ of the transitions between bands is already over 1 at 0.3 eV, the lowest energy that is looked at, so no onset is given. A clear window, in which it stays under 1 just above the plasmon, is looked for only where the plasmon lies under 5 eV.", "At 633 nm, depending on the polarisation, it reflects 66% along a, 63% along b and 66% along c, a contrast of 3 points.", "The absorption of a small sphere of it in water has no strong, clear peak between 0.5 and 5 eV, but rises to 66 μm² per μm³ by 5 eV. The sphere's plasmon needs ε₁ near −3.5 and a small ε₂.", "From 1.03 eV to 1.87 eV, ε₁ is negative for one polarisation and positive for another, and that is the widest of several such stretches. But to count as hyperbolic it has to be larger in size than ε₂ in both, and no such range is 0.05 eV wide. Within that stretch it comes nearest at 1.16 eV, where ε is −0.60 + 45i along a, 6.6 + 42i along b and −8.4 + 51i along c.", "The remaining notes are on the crystal's structure and ground state.", "Another structure of this formula, one from Alexandria in space group Fdd2, lies 24 meV per atom below the crystal."]}, "run_times": {"this_property": ["r²SCAN single point with independent-particle optics (10 atoms, 420 k-points, 210-point k-mesh for the optics, 177 bands, k·p interpolation between the k-points): 4.0 min on 4 vCPUs (Intel Xeon)."]}}